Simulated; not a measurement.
{"material": "amorphous SiO₂/largely crystalline HfO₂ with an oxide layer of 75% Sn and 25% Ca", "family": "dipole layers between amorphous silica and largely crystalline hafnia", "design": {"dopant": "Ca", "codopant": "Sn", "share": 75}, "added_cations_1e14_per_cm2": {"Ca": 1.81, "Sn": 5.44}, "method": "Learned potentials made this structure. NEP89 quenched the two films, and PET-MAD relaxed them, and then, with every mass set to 25 u, melted the middle of the stack at 5000 K, held it at 3200 K for 4.5 ps, cooled it to 1400 K in 9 ps and then to 100 K, and relaxed it. r²SCAN at 500 eV (PAW, Γ point, dipole correction) then relaxed it for up to 12 steps, towards 0.12 eV/Å. Atoms tagged 0 stayed where the potentials put them, and those tagged 2 moved as one body. The undoped stacks' and crystalline oxides' values were calculated beforehand in the DFT code, with the same PAW files. A threshold shift is the vacuum step of a blank, which is the same stack with a layer of HfO₂, less this stack's.", "check_against_measurements": "This method missed its check: for six elements, differences between mean shifts were 0.32 V off, where 0.25 was allowed and predicting no change gives 0.44. That supports a large change's direction, and not its size. The other quantities are unchecked. No measured shift was compared for Ca. No measured shift was compared for Sn.", "limits": "There is no silicon channel, gate metal or fixed charge, and the layer was put at the interface by hand. The potentials have no explicit long-range electrostatics. PET-MAD's energies favour large dipoles more than r²SCAN's do, so it probably exaggerates differences between layers. The slab's free faces can set its gap. The melt's height is fixed by an assumed volume for each oxide, which the added thickness mostly repeats.", "note": "This is one small glass. Its step scatters from glass to glass by 0.6 to 1.2 V, depending on the layer, so only the mean of many is a prediction. A state's shares are as the DFT code divides it among the atoms, and another division would give other shares.", "zero_of_the_shifts": "The blank only adds HfO₂ to HfO₂, which should shift nothing, yet its vacuum step lies 0.26 ± 0.05 V from that of the stack with no layer, for an unknown cause. So the zero of these shifts is unsure by about that much, and those from the blank were mostly more negative than the measured ones. This layer's mean shift is negative from the blank and positive from the stack with no layer, so the calculation doesn't show which way it moves a threshold.", "threshold_shift_of_all_cells_V": {"mean": -0.205, "standard_error": 0.081, "cells": 120, "mean_from_the_stack_with_no_layer": 0.043}, "r2SCAN": {"vacuum_step_hafnia_less_silica_eV": 0.439, "slab_gap_eV": 2.524, "highest_filled_state_shares": {"O": 0.95, "Si": 0.0, "Hf": 0.05, "Sn": 0.0, "Ca": 0.0}, "lowest_empty_state_shares": {"O": 0.61, "Si": 0.04, "Hf": 0.05, "Sn": 0.27, "Ca": 0.03}, "threshold_shift_V": -2.119, "largest_force_left_eV_per_angstrom": 0.087, "dopants": {"Ca": {"effective_coordination_number": 3.99, "oxygen_bond_angstrom": 2.265, "share_of_its_oxygens_on_Si": 0.56, "share_of_its_oxygens_on_Hf": 0.44}, "Sn": {"effective_coordination_number": 4.8, "oxygen_bond_angstrom": 2.019, "share_of_its_oxygens_on_Si": 0.3, "share_of_its_oxygens_on_Hf": 0.67}}, "Si_O_Si_bridges": 41, "oxygens_on_one_Si": 14, "O_O_bonds": 0}, "structure_from_the_learned_potentials": {"cell_angstrom": [10.5, 10.5, 29.0], "elements": "O O Si O O Si O Si Si O O O Si O O O O O O O O O O Si O O O O O Si Si O Si Si O O O O Si O O O O Si Si O Si Si Si O O Si Si O Si O O O Si O O O Si O Si O O Si O O O Si O O Hf O O O Hf O Hf O O O O O O Hf O O Hf O O O O O Hf O Hf O Hf O Hf O Hf Hf O Hf Hf Hf O Hf O O Hf O O Hf O Hf O Hf O O O O O O O O Hf Hf O Hf O O O O Hf O Hf O O O O O O O O O O Sn Sn O Sn Ca Sn Ca Sn O O O O O Sn O", "tags": "1011100100000111101111000110011001011110001000101000001011010010000110101212212112111221121111211222112222122221212121221122122111121112222112121111111111111111111111", "positions_angstrom": [[7.425, 8.494, 11.425], [4.267, 9.809, 8.667], [5.252, 2.33, 12.144], [4.591, 4.015, 15.674], [2.235, 3.867, 9.31], [1.011, 0.326, 6.62], [6.202, 9.382, 6.746], [8.563, 7.25, 15.3], [4.406, 6.244, 7.088], [1.91, 1.123, 5.518], [3.037, 5.492, 7.479], [6.726, 3.792, 5.059], [10.164, 8.204, 6.507], [1.019, 7.104, 10.085], [6.53, 9.706, 18.654], [4.568, 1.074, 12.839], [1.51, 2.462, 11.421], [7.624, 4.59, 7.477], [1.998, 9.534, 10.323], [6.306, 9.686, 13.348], [4.104, 3.194, 11.256], [3.11, 1.331, 9.732], [8.337, 10.475, 7.737], [10.288, 6.881, 9.048], [7.386, 8.302, 8.785], [3.781, 9.108, 12.85], [9.768, 9.143, 10.482], [5.408, 3.419, 7.34], [9.9, 5.67, 8.042], [4.784, 10.14, 13.603], [6.996, 8.265, 12.986], [10.489, 1.35, 7.325], [3.357, 1.663, 6.045], [0.793, 8.574, 10.834], [8.288, 2.269, 6.405], [0.915, 8.326, 12.438], [3.26, 5.954, 13.181], [7.666, 10.001, 16.391], [8.35, 8.263, 10.171], [9.252, 4.658, 5.555], [2.946, 2.609, 7.326], [0.332, 9.541, 5.894], [6.142, 6.944, 13.083], [2.288, 4.052, 7.654], [7.985, 3.82, 6.086], [8.599, 2.178, 9.041], [7.697, 2.701, 10.337], [4.647, 9.438, 7.126], [2.809, 10.353, 9.181], [0.233, 6.815, 5.872], [1.908, 10.267, 7.844], [6.268, 4.406, 8.33], [8.918, 1.454, 7.643], [4.84, 5.424, 5.722], [5.963, 3.316, 15.054], [10.433, 8.205, 8.121], [4.548, 10.129, 15.204], [6.711, 3.969, 9.824], [7.622, 9.087, 7.4], [8.98, 6.783, 10.027], [4.16, 0.255, 6.272], [5.475, 5.844, 8.297], [2.704, 2.734, 10.41], [4.175, 7.852, 6.878], [10.364, 5.351, 6.51], [8.543, 8.26, 6.347], [1.026, 4.237, 6.653], [10.158, 4.909, 14.558], [8.3, 8.25, 13.998], [4.233, 2.712, 5.128], [6.494, 1.898, 11.155], [5.255, 3.833, 5.744], [8.075, 1.311, 20.145], [6.662, 0.769, 23.881], [9.191, 0.92, 18.608], [6.665, 4.268, 23.891], [1.411, 0.767, 23.882], [4.472, 5.723, 18.714], [2.707, 9.509, 23.513], [0.07, 4.325, 20.352], [6.286, 5.925, 19.756], [9.432, 2.516, 22.122], [2.892, 8.068, 20.077], [2.031, 3.114, 14.582], [8.848, 5.815, 14.633], [9.104, 7.768, 23.934], [6.71, 6.015, 21.929], [2.87, 4.802, 14.857], [10.263, 1.418, 13.933], [6.707, 9.518, 21.924], [3.76, 3.86, 17.886], [7.532, 1.933, 17.728], [5.413, 7.698, 20.308], [10.024, 0.985, 16.701], [6.711, 2.525, 21.927], [6.037, 1.747, 15.267], [1.13, 2.751, 19.581], [1.459, 6.013, 21.929], [2.709, 2.512, 23.515], [6.663, 7.77, 23.883], [9.809, 6.011, 19.529], [9.98, 2.862, 18.413], [7.958, 9.515, 23.508], [4.179, 9.511, 22.122], [0.045, 0.766, 22.408], [7.96, 2.514, 23.512], [9.917, 7.906, 15.981], [7.959, 6.015, 23.514], [2.708, 6.01, 23.517], [0.044, 7.765, 22.408], [3.852, 7.762, 23.94], [1.04, 6.79, 16.855], [3.857, 4.261, 23.941], [0.962, 5.824, 14.932], [5.293, 7.763, 22.412], [0.052, 7.694, 20.357], [4.182, 6.013, 22.129], [7.927, 8.567, 17.909], [1.411, 7.762, 23.884], [0.048, 4.266, 22.412], [1.625, 8.625, 17.673], [6.069, 0.548, 16.875], [9.104, 0.763, 23.933], [9.43, 9.517, 22.116], [1.723, 0.23, 15.368], [3.852, 0.757, 23.935], [1.462, 2.522, 21.928], [2.508, 7.834, 15.406], [5.555, 4.15, 20.397], [5.292, 0.845, 20.329], [4.573, 9.569, 19.674], [5.298, 4.265, 22.416], [9.611, 9.425, 18.602], [6.519, 2.398, 19.706], [1.256, 6.182, 18.781], [4.184, 2.515, 22.128], [1.457, 9.513, 21.926], [9.107, 4.264, 23.935], [5.293, 0.763, 22.41], [0.337, 0.86, 20.031], [1.214, 9.344, 19.646], [1.414, 4.265, 23.89], [10.008, 3.678, 15.66], [9.432, 6.015, 22.125], [2.769, 4.056, 19.725], [5.704, 3.47, 13.308], [2.606, 5.303, 16.743], [5.067, 2.388, 18.057], [7.986, 7.004, 19.295], [9.744, 5.659, 17.511], [2.779, 0.008, 19.535], [2.906, 9.601, 16.39], [10.409, 2.636, 12.477], [2.057, 2.638, 17.626], [8.554, 3.833, 17.219], [5.182, 5.448, 12.005], [2.508, 7.776, 13.437], [9.563, 10.083, 15.044], [2.837, 6.101, 20.043], [10.446, 4.474, 13.056], [7.209, 4.066, 15.719], [7.424, 7.251, 16.422], [7.58, 4.401, 18.912], [8.804, 3.024, 11.419], [0.919, 2.027, 15.835], [4.404, 9.877, 17.625]]}, "structure_after_r2SCAN": {"cell_angstrom": [10.5, 10.5, 29.0], "elements": "O O Si O O Si O Si Si O O O Si O O O O O O O O O O Si O O O O O Si Si O Si Si O O O O Si O O O O Si Si O Si Si Si O O Si Si O Si O O O Si O O O Si O Si O O Si O O O Si O O Hf O O O Hf O Hf O O O O O O Hf O O Hf O O O O O Hf O Hf O Hf O Hf O Hf Hf O Hf Hf Hf O Hf O O Hf O O Hf O Hf O Hf O O O O O O O O Hf Hf O Hf O O O O Hf O Hf O O O O O O O O O O Sn Sn O Sn Ca Sn Ca Sn O O O O O Sn O", "tags": "1011100100000111101111000110011001011110001000101000001011010010000110101212212112111221121111211222112222122221212121221122122111121112222112121111111111111111111111", "positions_angstrom": [[7.321, 8.511, 11.348], [4.267, 9.809, 8.667], [5.183, 2.464, 12.004], [4.315, 4.112, 15.362], [2.15, 3.882, 9.273], [1.011, 0.326, 6.62], [6.202, 9.382, 6.746], [8.303, 7.419, 15.169], [4.406, 6.244, 7.088], [1.91, 1.123, 5.518], [3.037, 5.492, 7.479], [6.726, 3.792, 5.059], [10.164, 8.204, 6.507], [1.008, 7.132, 10.083], [6.283, 9.974, 18.469], [4.366, 1.296, 12.705], [1.451, 2.503, 11.361], [7.624, 4.59, 7.477], [1.965, 9.55, 10.291], [6.117, 9.938, 13.094], [4.055, 3.327, 11.096], [3.084, 1.355, 9.711], [8.337, 10.475, 7.737], [10.288, 6.881, 9.048], [7.386, 8.302, 8.785], [3.592, 9.334, 12.695], [9.715, 9.17, 10.437], [5.408, 3.419, 7.34], [9.9, 5.67, 8.042], [4.6, 10.36, 13.45], [6.755, 8.466, 12.878], [10.489, 1.35, 7.325], [3.357, 1.663, 6.045], [0.739, 8.618, 10.802], [8.288, 2.269, 6.405], [0.813, 8.412, 12.399], [3.097, 6.084, 13.017], [7.418, 10.188, 16.204], [8.324, 8.267, 10.168], [9.252, 4.658, 5.555], [2.946, 2.609, 7.326], [0.332, 9.541, 5.894], [5.797, 7.221, 13.021], [2.288, 4.052, 7.654], [7.985, 3.82, 6.086], [8.599, 2.178, 9.041], [7.682, 2.696, 10.332], [4.647, 9.438, 7.126], [2.806, 10.368, 9.182], [0.233, 6.815, 5.872], [1.908, 10.267, 7.844], [6.268, 4.406, 8.33], [8.918, 1.454, 7.643], [4.84, 5.424, 5.722], [5.765, 3.49, 14.85], [10.433, 8.205, 8.121], [4.382, 10.316, 15.046], [6.734, 3.996, 9.81], [7.622, 9.087, 7.4], [8.975, 6.794, 10.025], [4.16, 0.255, 6.272], [5.475, 5.844, 8.297], [2.653, 2.767, 10.368], [4.175, 7.852, 6.878], [10.364, 5.351, 6.51], [8.543, 8.26, 6.347], [1.026, 4.237, 6.653], [9.908, 5.122, 14.351], [8.032, 8.448, 13.896], [4.233, 2.712, 5.128], [6.406, 1.916, 11.056], [5.255, 3.833, 5.744], [7.772, 1.538, 19.924], [6.321, 0.99, 23.63], [8.891, 1.124, 18.402], [6.324, 4.49, 23.64], [1.07, 0.988, 23.631], [4.152, 5.962, 18.471], [2.366, 9.731, 23.262], [-0.254, 4.52, 20.1], [5.978, 6.144, 19.528], [9.092, 2.738, 21.871], [2.581, 8.288, 19.856], [1.64, 3.291, 14.253], [8.593, 6.023, 14.425], [8.763, 7.99, 23.683], [6.37, 6.237, 21.679], [2.594, 4.918, 14.635], [10.052, 1.554, 13.85], [6.366, 9.74, 21.673], [3.489, 4.067, 17.699], [7.286, 2.166, 17.478], [5.102, 7.913, 20.052], [9.873, 1.058, 16.559], [6.37, 2.747, 21.677], [5.887, 1.924, 15.032], [0.835, 2.959, 19.362], [1.118, 6.234, 21.679], [2.368, 2.734, 23.264], [6.322, 7.991, 23.632], [9.514, 6.217, 19.307], [9.726, 3.052, 18.141], [7.618, 9.737, 23.257], [3.838, 9.733, 21.871], [-0.296, 0.988, 22.157], [7.619, 2.736, 23.261], [9.67, 8.072, 15.812], [7.618, 6.237, 23.264], [2.367, 6.232, 23.266], [-0.297, 7.987, 22.158], [3.512, 7.984, 23.689], [0.799, 6.982, 16.643], [3.516, 4.483, 23.691], [0.727, 6.026, 14.716], [4.952, 7.985, 22.161], [-0.246, 7.899, 20.106], [3.841, 6.235, 21.878], [7.636, 8.779, 17.753], [1.07, 7.984, 23.634], [-0.293, 4.488, 22.161], [1.342, 8.818, 17.45], [5.815, 0.737, 16.659], [8.763, 0.985, 23.682], [9.09, 9.738, 21.865], [1.629, 0.49, 15.157], [3.511, 0.979, 23.684], [1.121, 2.744, 21.677], [2.338, 8.019, 15.28], [5.209, 4.367, 20.127], [4.962, 1.09, 20.081], [4.276, 9.797, 19.472], [4.957, 4.487, 22.165], [9.315, 9.628, 18.415], [6.221, 2.626, 19.478], [0.979, 6.368, 18.55], [3.843, 2.737, 21.877], [1.116, 9.735, 21.675], [8.766, 4.485, 23.684], [4.952, 0.985, 22.159], [0.032, 1.079, 19.806], [0.902, 9.566, 19.422], [1.074, 4.487, 23.639], [9.745, 3.872, 15.431], [9.091, 6.237, 21.875], [2.462, 4.271, 19.495], [5.65, 3.641, 13.101], [2.359, 5.439, 16.503], [4.81, 2.593, 17.792], [7.691, 7.202, 19.091], [9.455, 5.844, 17.286], [2.471, 0.222, 19.23], [2.666, 9.807, 16.245], [10.426, 2.823, 12.496], [1.807, 2.838, 17.391], [8.292, 4.06, 17.023], [5.07, 5.61, 11.917], [2.451, 7.925, 13.339], [9.306, 10.242, 14.878], [2.543, 6.33, 19.821], [10.183, 4.712, 12.827], [6.929, 4.321, 15.554], [7.155, 7.43, 16.271], [7.298, 4.608, 18.711], [8.758, 2.948, 11.44], [0.672, 2.19, 15.674], [4.182, 10.025, 17.431]]}, "run_times": ["melt and quench of 2 cells with the learned potential PET-MAD, 64 runs (166 atoms): 2,030 to 5,473 s each on 4 vCPUs (AMD EPYC, Intel Xeon).", "r²SCAN relaxation, 126 runs (166 atoms): 122 to 878 s each on 16 vCPUs (AMD EPYC, Intel Xeon).", "HSE06 single point, 4 runs (166 atoms): 543 to 712 s each on 16 vCPUs (AMD EPYC, Intel Xeon)."]}